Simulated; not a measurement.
{"formula": "TiNi", "space_group": "Cmcm", "property": "core-level shift in X-ray photoemission", "of": {"line": "Ti 2p", "reference": "titanium, in space group 194"}, "method": {"name": "r²SCAN without spin–orbit coupling, with a core electron lifted to the Fermi level on one atom in a supercell of 48 atoms, and the valence electrons relaxed (ΔSCF). Our own script subtracts the reference crystal's result", "program": "VASP 6.6.1", "known_error": "In our tests on 43 lines of metals it missed the measured shifts by 0.3 eV on average, and Pd's and Pt's in intermetallics were about 0.6 too high."}, "notes": ["A positive shift is a higher binding energy than the reference's. The initial-state part is from the level's depth in the ground state, and the screening part is positive where the hole is screened less well than in the reference. Satellites, vibrations and surfaces are left out.", "The level's depth is from the crystal's own cell, and the screening part from two runs of the supercell with the same settings, with the hole and without. There the hole's atom is a species of its own, and the others may have softer PAW files.", "The reference was calculated at its measured structure."], "structure": {"cell": {"a": 2.903, "b": 9.371, "c": 3.976}, "sites": [["Ti", "4c", 0, 0.1422, 0.25], ["Ni", "4c", 0, 0.4147, 0.25]], "relaxed_in": "r²SCAN", "starting_structure": "a measured one from the Crystallography Open Database"}, "values": {"binding_energy_from_the_fermi_level_eV": 454.11, "binding_energy_shift_eV": 0.31, "initial_state_part_eV": 0.25, "screening_part_eV": 0.06, "counted_from": "the Fermi level", "reference_counted_from": "the Fermi level"}, "ground_state": {"method": "r²SCAN", "program": "our DFT code", "energy_above_hull_meV_per_atom": 0, "magnetic_order": "none"}, "notes_on_the_results": {"notes": ["The remaining notes are on the crystal's structure and ground state.", "The crystal's relaxation began in space group P2_1/m with 4 atoms in the primitive cell, and ended within 0.03 Å of the higher symmetry of space group Cmcm."]}, "run_times": {"this_property": ["VASP, r²SCAN ground state with its core levels, 2 runs: 37 s (2 atoms, 6,776 k-points) and 3.9 min (4 atoms, 3,864 k-points) on 16 vCPUs (AMD EPYC).", "VASP, r²SCAN ΔSCF core-level binding energy from a ground state and a core-hole run, 2 runs: 8.3 min (36 atoms, 4×4×4 k-mesh) and 12 min (48 atoms, 36 k-points) on 16 vCPUs (AMD EPYC).", "Together these used 6.5 vCPU-hours.", "Its runs, timed or not, include those on its reference."]}}